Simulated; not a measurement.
{"material": "amorphous Si₇₉Al₁₁B₁₀ oxide", "nominal_atomic_percent": {"Al": 3.8, "B": 3.45, "O": 65.46, "Si": 27.29}, "how_its_cells_were_made": "The learned potential PET-MAD-S 1.6 cooled 6 melts of about 100 atoms (starting temperature 4300 to 4500 K) at 120 K/ps, with its pressure corrected to DFT's, to 45% of their starting temperature, and then to 300 K in a few ps. VASP, in r²SCAN+rVV10 without spin, then relaxed each glass's atoms and volume at 0 K. Springs kept the hot anions from pairing. So fast a quench leaves more disorder than a real glass has, and the composition may really crystallise or unmix.", "caution": "Some of these results are doubtful; see the notes after them.", "cell": "Number 1 of 6. One cell's values scatter about the glass's.", "atoms_in_the_cell": {"Al": 4, "B": 4, "O": 66, "Si": 27}, "structure": {"method": "A learned potential's quench, last relaxed in r²SCAN+rVV10 by our DFT code.", "cubic_cell_side_angstrom": 11.628, "positions_angstrom": {"Al": [[7.59, 9.88, 7.33], [2.26, 7.93, 3.07], [9.89, 8.64, 8.61], [7.17, 5.14, 2.49]], "B": [[4.91, 8.46, 1.89], [1.27, 5.25, 6.44], [8.98, 11.31, 9.41], [9.29, 9.16, 3.58]], "O": [[5.05, 11.4, 8.59], [6.17, 9.13, 7.85], [8.66, 8.54, 6.89], [1.82, 6.05, 7.4], [0.83, 5.84, 5.28], [1.09, 3.9, 6.68], [10.52, 4.19, 4.68], [2.29, 3.8, 3.26], [6.44, 1.0, 0.35], [10.74, 7.44, 0.92], [10.98, 9.36, 9.73], [8.52, 2.61, 11.39], [9.88, 0.55, 8.89], [6.2, 8.49, 1.81], [1.5, 9.98, 5.73], [1.93, 6.33, 2.63], [4.01, 9.15, 9.3], [6.41, 6.44, 3.42], [9.61, 4.68, 10.19], [4.58, 3.63, 11.06], [10.72, 6.21, 3.14], [10.07, 6.76, 5.54], [8.36, 6.67, 1.99], [8.71, 10.1, 8.75], [11.41, 10.06, 0.58], [9.9, 6.92, 8.79], [1.69, 9.01, 8.16], [6.62, 1.8, 9.56], [9.75, 4.76, 1.09], [7.28, 1.42, 2.74], [1.37, 4.45, 0.9], [4.97, 0.15, 2.38], [0.81, 8.78, 2.63], [0.38, 11.31, 7.63], [3.68, 8.43, 1.97], [1.82, 9.42, 10.74], [3.99, 2.1, 9.08], [3.89, 5.02, 1.55], [2.86, 4.49, 9.27], [11.05, 8.87, 7.05], [0.41, 5.49, 9.57], [5.77, 1.82, 7.16], [11.14, 2.87, 11.53], [10.05, 9.31, 4.7], [7.98, 8.71, 3.74], [0.48, 0.06, 10.22], [9.59, 1.93, 3.81], [7.29, 11.33, 6.43], [7.46, 2.09, 5.27], [3.94, 9.8, 6.69], [5.08, 2.7, 1.86], [2.94, 8.1, 4.67], [8.27, 0.03, 10.51], [7.88, 3.91, 3.39], [2.51, 7.05, 9.73], [1.33, 1.93, 1.66], [3.58, 10.47, 4.16], [9.78, 9.32, 2.35], [10.47, 4.43, 7.79], [10.67, 2.23, 6.29], [6.43, 4.77, 1.0], [2.11, 2.55, 10.87], [0.25, 2.19, 8.56], [2.99, 1.32, 3.71], [0.54, 2.08, 4.16], [5.28, 0.66, 4.92]], "Si": [[11.2, 8.88, 1.65], [1.9, 5.75, 9.01], [1.8, 2.26, 3.19], [5.0, 4.04, 0.93], [11.42, 3.19, 7.36], [5.36, 1.36, 8.63], [7.25, 7.64, 2.81], [9.99, 6.24, 1.71], [6.48, 1.01, 5.95], [4.19, 0.27, 3.81], [2.51, 8.65, 9.5], [9.93, 8.3, 5.94], [4.79, 9.88, 8.08], [8.03, 2.38, 3.79], [0.35, 10.12, 10.71], [2.37, 4.94, 2.1], [5.95, 1.33, 1.84], [10.97, 5.72, 4.65], [3.04, 9.53, 5.36], [10.48, 5.46, 9.07], [9.74, 3.7, 11.45], [7.51, 1.43, 10.86], [0.79, 9.84, 7.15], [1.06, 2.93, 0.4], [11.49, 0.64, 8.84], [3.37, 3.2, 10.08], [10.75, 2.59, 4.71]]}}, "density": {"method": "The volume that VASP's r²SCAN+rVV10 gave after the learned potential's quench.", "known_error": "It was 4% from the measured density (root mean square) in 45 oxide glasses and dense films.", "caution": "Some of these results are doubtful; see the notes after them.", "g_per_cm3": 2.08, "notes_on_the_results": {"caution": ["In this cell, 9.8% of the volume lies over 2.2 Å from any atom, where another cell of this glass has 3%. Such holes can put the density, the conductivity and the dielectric constants far under a dense film's."]}}, "thermal_conductivity": {"method": "Calculated by the harmonic theory of Allen and Feldman, in r²SCAN+rVV10 without spin, by our plane-wave PAW DFT code. That relaxed the cell's atoms again at its volume, to 0.003 eV/Å, and found its force constants by perturbation theory, at 500 eV and Γ. They were interpolated to 4×4×4 wavevectors, with the long-ranged forces of the Born charges. A mode's diffusivity sums its couplings to the others by the heat flux, and we gave that sum's delta function a Gaussian's standard deviation of 1.5 meV, which is four spacings of the lower half of the modes. The modes have Bose–Einstein statistics, and the structure is frozen at every temperature. Anharmonicity, the long free paths of sound waves, any electrons' heat and a film's interfaces are left out.", "known_error": "It usually reads low, and it failed its check on films. For about 55 bulk oxide glasses at room temperature, it gave a median 0.8 of the measured value, and 0.65 to 1.1 for eight in ten. About a quarter of those were measured as diffusivities, which we multiplied by our own heat capacities. For 19 oxide and nitride films the median was 0.8 too, but that range was 0.5 to 1.6, and it predicted the changes between one laboratory's films no better than assuming none. In–Zn and In–Ga–Zn oxides read 0.45 to 0.75, and no oxide of Hf or Zr could be checked. Other temperatures are nearly unchecked, and the cold values can be much lower still, as Si₃N₄'s was at 100 K.", "at_300_k_w_per_m_k": 0.833, "along_x_y_and_z_at_300_k_w_per_m_k": [0.901, 0.746, 0.851], "by_temperature_w_per_m_k": {"100 K": 0.425, "150 K": 0.581, "200 K": 0.691, "250 K": 0.772, "300 K": 0.833, "400 K": 0.917, "500 K": 0.97, "600 K": 1.0}}, "dielectric_response": {"method": "Perturbation theory in r²SCAN+rVV10 by our DFT code, on a shifted 2×2×2 mesh, with the ions' part from the harmonic modes at Γ. One soft mode can dominate that part in a cell.", "known_error": "These weren't themselves checked against measurements. In 356 oxide cells both constants were a median 2% above those of a method in VASP, whose static constant erred by about 25% against measured oxides. That one was 1.6 to 1.8 times too high for five of nine films with much La or Zr, and only 0.4 to 0.6 of the four highest measured constants, those of Nb₂O₅, SrTa₂O₆, LaLuO₃ and a bismuth borate.", "electronic_dielectric_constant": 2.08, "static_dielectric_constant": 3.73, "mean_born_charges_e": {"Al": 2.64, "B": 2.04, "O": -1.58, "Si": 3.17}}, "notes_on_the_results": {"caution": ["In this cell, as last relaxed in r²SCAN+rVV10 by our DFT code, boron has only two neighbours within 2 Å at 1 of 4 sites. The learned potential's fast quench often leaves such atoms, which a real glass needn't have. In r²SCAN+rVV10, cells with them typically have a harmonic mode at 1,800 to 2,100 cm⁻¹, which cells without them lack."]}, "run_times": ["r²SCAN+rVV10 relaxation, perturbation theory with a field and Allen–Feldman sums in our DFT code (101 atoms): 726 s on 16 vCPUs (AMD EPYC)."]}